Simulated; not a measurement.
{"series": "Binding of C₃H₆NO₃⁻, to give M(II) with 1 × L-serinate, at a net charge of +1", "what_changes": "the element M", "about": "These values are gathered from the members' own records, and the series may have further members that aren't given here. A pair of members is compared in the methods that have both. The methods disagree on it if two put it in opposite orders, each by more than any stated margin, and it's otherwise too close to tell if one is within that margin. Signs are counted likewise. A percentage is null where the mean size is within the margin. Agreement between methods doesn't show that they're right.", "quantities": [{"quantity": "log₁₀ K of binding, with 12 outer waters", "methods_and_checks": ["Single points in def2-TZVPD and SMD water, with any CCSD(T) in a local approximation (DLPNO) and near its basis limit, on B3LYP-D4's structures and vibrations of the lowest forms that a learned potential proposed, at 25 °C. Any CCSD(T) has ωB97M-V's outer waters. All methods share their arrangements, which scatter by about 6 kJ/mol a solute, so small differences between members may be chance. Against 553 binding constants that were measured, or follow from measured constants, ωB97M-V's values with 12 outer waters were 2.5 powers of ten off on average (50% of their mean size), with a mean error of +1.8. The other methods' average misses were: PBE0-D3(BJ) 3.3, r²SCAN-D4 2.9, CCSD(T) 2.5 (on 131). Between like-charged cases that differ only in the ion or the ligand, the 2741 changes were off by 67% of their measured mean size, and 92% of the 1754 of a power of ten or more had the right sign. Within one oxidation state, the 2708 changes were off by 67% of their measured mean size, and 92% of the 1736 of a power of ten or more had the right sign. The check of ωB97M-V, whose marks were 2 powers of ten, 50% and 85%, was missed."], "members": [{"member": "Co", "note": "[Co(H₂O)₆]²⁺ + C₃H₆NO₃⁻ ⇌ [Co(C₃H₆NO₃)(H₂O)₄]⁺ + 2 H₂O.", "ωB97M-V": 9.5, "PBE0-D3(BJ)": 11.0, "r²SCAN-D4": 10.2}, {"member": "Ni", "note": "[Ni(H₂O)₆]²⁺ + C₃H₆NO₃⁻ ⇌ [Ni(C₃H₆NO₃)(H₂O)₄]⁺ + 2 H₂O.", "ωB97M-V": 10.5, "PBE0-D3(BJ)": 12.0, "r²SCAN-D4": 11.5}, {"member": "Cu", "note": "[Cu(H₂O)₆]²⁺ + C₃H₆NO₃⁻ ⇌ [Cu(C₃H₆NO₃)(H₂O)₄]⁺ + 2 H₂O.", "ωB97M-V": 10.7, "PBE0-D3(BJ)": 11.9, "r²SCAN-D4": 11.2}, {"member": "Zn", "note": "[Zn(H₂O)₆]²⁺ + C₃H₆NO₃⁻ ⇌ [Zn(C₃H₆NO₃)(H₂O)₄]⁺ + 2 H₂O.", "ωB97M-V": 7.7, "PBE0-D3(BJ)": 9.3, "r²SCAN-D4": 7.9, "CCSD(T)": 8.6}], "agreement": {"margin": 0.5, "all methods": {"on_each_member's_sign": {"agree": 4, "disagree": 0}, "on_each_pair's_order": {"agree": 5, "disagree": 0, "too_close_to_tell": 1}}, "PBE0-D3(BJ) against ωB97M-V": {"on_each_member's_sign": {"agree": 4, "disagree": 0}, "on_each_pair's_order": {"agree": 5, "disagree": 0, "too_close_to_tell": 1}, "mean_difference": 1.45, "mean_absolute_difference_as_percent_of_the_mean_size": 15.1, "mean_absolute_difference_in_changes_between_members_as_percent_of_their_mean_size": 12.0}, "r²SCAN-D4 against ωB97M-V": {"on_each_member's_sign": {"agree": 4, "disagree": 0}, "on_each_pair's_order": {"agree": 5, "disagree": 0, "too_close_to_tell": 1}, "mean_difference": 0.6, "mean_absolute_difference_as_percent_of_the_mean_size": 6.2, "mean_absolute_difference_in_changes_between_members_as_percent_of_their_mean_size": 26.0}}}, {"quantity": "log₁₀ K of binding, with no outer waters", "methods_and_checks": ["Single points in def2-TZVPD and SMD water, with any CCSD(T) in a local approximation (DLPNO) and near its basis limit, on B3LYP-D4's structures and vibrations of the lowest forms that a learned potential proposed, at 25 °C. Each species' form was chosen by ωB97M-V, allowing for outer waters, and so needn't be its lowest without them, or in another method. Against 553 binding constants that were measured, or follow from measured constants, ωB97M-V's values with no outer waters were 9.3 powers of ten off on average (185% of their mean size), with a mean error of +9.3. The other methods' average misses were: PBE0-D3(BJ) 10.0, r²SCAN-D4 10.1, LC-ωPBE-D3(BJ) 10.4, CCSD(T) 9.1 (on 188). Between like-charged cases that differ only in the ion or the ligand, the 2741 changes were off by 121% of their measured mean size, and 93% of the 1754 of a power of ten or more had the right sign. Within one oxidation state, the 2708 changes were off by 120% of their measured mean size, and 93% of the 1736 of a power of ten or more had the right sign. The check of ωB97M-V, whose marks were 2 powers of ten, 50% and 85%, was missed."], "members": [{"member": "Co", "note": "[Co(H₂O)₆]²⁺ + C₃H₆NO₃⁻ ⇌ [Co(C₃H₆NO₃)(H₂O)₄]⁺ + 2 H₂O.", "ωB97M-V": 13.1, "PBE0-D3(BJ)": 13.9, "r²SCAN-D4": 13.7, "LC-ωPBE-D3(BJ)": 14.6}, {"member": "Ni", "note": "[Ni(H₂O)₆]²⁺ + C₃H₆NO₃⁻ ⇌ [Ni(C₃H₆NO₃)(H₂O)₄]⁺ + 2 H₂O.", "ωB97M-V": 14.4, "PBE0-D3(BJ)": 15.2, "r²SCAN-D4": 15.1, "LC-ωPBE-D3(BJ)": 16.1}, {"member": "Cu", "note": "[Cu(H₂O)₆]²⁺ + C₃H₆NO₃⁻ ⇌ [Cu(C₃H₆NO₃)(H₂O)₄]⁺ + 2 H₂O.", "ωB97M-V": 18.0, "PBE0-D3(BJ)": 19.3, "r²SCAN-D4": 19.9, "LC-ωPBE-D3(BJ)": 20.4}, {"member": "Zn", "note": "[Zn(H₂O)₆]²⁺ + C₃H₆NO₃⁻ ⇌ [Zn(C₃H₆NO₃)(H₂O)₄]⁺ + 2 H₂O.", "ωB97M-V": 12.0, "PBE0-D3(BJ)": 12.8, "r²SCAN-D4": 12.1, "LC-ωPBE-D3(BJ)": 13.3, "CCSD(T)": 12.9}], "agreement": {"margin": 0.5, "all methods": {"on_each_member's_sign": {"agree": 4, "disagree": 0}, "on_each_pair's_order": {"agree": 6, "disagree": 0}}, "PBE0-D3(BJ) against ωB97M-V": {"on_each_member's_sign": {"agree": 4, "disagree": 0}, "on_each_pair's_order": {"agree": 6, "disagree": 0}, "mean_difference": 0.925, "mean_absolute_difference_as_percent_of_the_mean_size": 6.4, "mean_absolute_difference_in_changes_between_members_as_percent_of_their_mean_size": 7.8}, "r²SCAN-D4 against ωB97M-V": {"on_each_member's_sign": {"agree": 4, "disagree": 0}, "on_each_pair's_order": {"agree": 6, "disagree": 0}, "mean_difference": 0.825, "mean_absolute_difference_as_percent_of_the_mean_size": 5.7, "mean_absolute_difference_in_changes_between_members_as_percent_of_their_mean_size": 28.5}, "LC-ωPBE-D3(BJ) against ωB97M-V": {"on_each_member's_sign": {"agree": 4, "disagree": 0}, "on_each_pair's_order": {"agree": 6, "disagree": 0}, "mean_difference": 1.73, "mean_absolute_difference_as_percent_of_the_mean_size": 12.0, "mean_absolute_difference_in_changes_between_members_as_percent_of_their_mean_size": 18.1}}}, {"quantity": "the product's shortest bond from the centre to that ligand, in Å", "methods_and_checks": ["B3LYP-D4 in C-PCM water, with no outer waters. Each species' form was chosen by ωB97M-V, allowing for outer waters, and so needn't be its lowest without them, or in another method."], "members": [{"member": "Co", "note": "In [Co(C₃H₆NO₃)(H₂O)₄]⁺.", "B3LYP-D4": 2.067}, {"member": "Ni", "note": "In [Ni(C₃H₆NO₃)(H₂O)₄]⁺.", "B3LYP-D4": 2.033}, {"member": "Cu", "note": "In [Cu(C₃H₆NO₃)(H₂O)₄]⁺.", "B3LYP-D4": 1.964}, {"member": "Zn", "note": "In [Zn(C₃H₆NO₃)(H₂O)₄]⁺.", "B3LYP-D4": 2.07}]}]}